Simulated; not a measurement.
{"series": "The Ag–Sr system: Hall coefficients", "what_changes": "the structure, and the share of Sr where the formulas differ", "about": "These values are gathered from the members' own records, and the series may have further members that aren't given here. A pair of members is compared in the methods that have both. The methods disagree on it if two put it in opposite orders, each by more than any stated margin, and it's otherwise too close to tell if one is within that margin. Signs are counted likewise. A percentage is null where the mean size is within the margin. Agreement between methods doesn't show that they're right.", "quantities": [{"quantity": "the mean weak-field Hall coefficient at 295 K, for equal mean free paths, in 1e-10 m³/C", "methods_and_checks": ["Plane-wave PAW DFT, on perfect crystals at zero pressure, some of which may really be disordered, or stable only at another pressure or temperature. The main method is r²SCAN. Every method takes the main one's 0 K lattice. The transport is semiclassical, and the scattering isn't calculated: all states are assumed to have equal paths. The mean is a third of the Hall tensor's trace, and is negative for electrons. Our Hall coefficients missed their lab check, which was fixed beforehand for equal paths. In 15 nonmagnetic compounds at room temperature, two of them silicides and none an aluminide, the main method's differed from the measured ones by a median 59%, with one sign wrong, and 5 of 14 elements' signs were wrong too. For equal times the compounds' differed by 57%, with no sign wrong. With the phonons' own scattering they differed by 39%, with no sign wrong, in the 14 that gave a value. Most of the measurements are of films or were read off figures, and three doubtful ones were left out. Other studies of three of our worst misses, which we looked for only afterwards, differ from those used by up to tenfold and lie nearer to ours, so these figures may overstate our errors up to twofold."], "members": [{"member": "SrAg5 (P6/mmm)", "r²SCAN": -1.82, "PBEsol": -1.62, "LAK": -1.6, "HSE06": -1.79, "r²SCAN with spin–orbit coupling": -2.11}, {"member": "SrAg2 (Imma)", "r²SCAN": -3.47, "PBEsol": -3.45, "LAK": -3.69, "HSE06": -3.48, "r²SCAN with spin–orbit coupling": -3.49}, {"member": "SrAg (Pnma)", "note": "For a field along at least one axis, the Hall coefficient's sign depends on the scattering. In r²SCAN its bands' parts of the mean Hall coefficient for equal paths nearly cancel, so unequal scattering could change even its sign.", "r²SCAN": 0.565, "PBEsol": 0.645, "LAK": 0.649, "HSE06": 0.286, "r²SCAN with spin–orbit coupling": 0.586}, {"member": "Sr3Ag2 (R-3)", "note": "In HSE06 the program warned of a possible lower state, with a gap or unpaired spins, though true metals can get that warning too. None was searched for. For a field along at least one axis, the Hall coefficient's sign depends on the scattering. In r²SCAN its bands' parts of the mean Hall coefficient for equal paths nearly cancel, so unequal scattering could change even its sign. In LAK and HSE06 the Hall tensor's terms change sharply with energy, which our row of energies may not resolve, so at 295 K it may be 10% off or more.", "r²SCAN": -0.391, "PBEsol": 0.551, "LAK": -2.19, "HSE06": -1.49, "r²SCAN with spin–orbit coupling": -0.37}, {"member": "Sr7Ag3 (P6_3mc)"}]}, {"quantity": "the mean weak-field Hall coefficient at 295 K, for equal relaxation times, in 1e-10 m³/C", "methods_and_checks": ["Plane-wave PAW DFT, on perfect crystals at zero pressure, some of which may really be disordered, or stable only at another pressure or temperature. The main method is r²SCAN. Every method takes the main one's 0 K lattice. The transport is semiclassical, and the scattering isn't calculated: all states are assumed to have equal times. The mean is a third of the Hall tensor's trace, and is negative for electrons. Our Hall coefficients missed their lab check, which was fixed beforehand for equal paths. In 15 nonmagnetic compounds at room temperature, two of them silicides and none an aluminide, the main method's differed from the measured ones by a median 59%, with one sign wrong, and 5 of 14 elements' signs were wrong too. For equal times the compounds' differed by 57%, with no sign wrong. With the phonons' own scattering they differed by 39%, with no sign wrong, in the 14 that gave a value. Most of the measurements are of films or were read off figures, and three doubtful ones were left out. Other studies of three of our worst misses, which we looked for only afterwards, differ from those used by up to tenfold and lie nearer to ours, so these figures may overstate our errors up to twofold."], "members": [{"member": "SrAg5 (P6/mmm)", "r²SCAN": -1.19, "PBEsol": -0.741, "LAK": -0.982, "HSE06": -1.26, "r²SCAN with spin–orbit coupling": -1.47}, {"member": "SrAg2 (Imma)", "r²SCAN": -3.05, "PBEsol": -3.1, "LAK": -3.34, "HSE06": -3.02, "r²SCAN with spin–orbit coupling": -3.03}, {"member": "SrAg (Pnma)", "note": "For a field along at least one axis, the Hall coefficient's sign depends on the scattering. In r²SCAN its bands' parts of the mean Hall coefficient for equal paths nearly cancel, so unequal scattering could change even its sign.", "r²SCAN": 1.1, "PBEsol": 1.02, "LAK": 1.6, "HSE06": 0.458, "r²SCAN with spin–orbit coupling": 0.923}, {"member": "Sr3Ag2 (R-3)", "note": "In HSE06 the program warned of a possible lower state, with a gap or unpaired spins, though true metals can get that warning too. None was searched for. For a field along at least one axis, the Hall coefficient's sign depends on the scattering. In r²SCAN its bands' parts of the mean Hall coefficient for equal paths nearly cancel, so unequal scattering could change even its sign. In LAK and HSE06 the Hall tensor's terms change sharply with energy, which our row of energies may not resolve, so at 295 K it may be 10% off or more.", "r²SCAN": -3.81, "PBEsol": -1.79, "LAK": -6.08, "HSE06": -4.54, "r²SCAN with spin–orbit coupling": -3.98}, {"member": "Sr7Ag3 (P6_3mc)"}]}, {"quantity": "the transverse magnetoresistance at 295 K, in 10 T and for a path of 10 nm, in %", "methods_and_checks": ["Plane-wave PAW DFT, on perfect crystals at zero pressure, some of which may really be disordered, or stable only at another pressure or temperature. The main method is r²SCAN. Every method takes the main one's 0 K lattice. The transport is semiclassical, and the scattering isn't calculated: all states are assumed to have equal paths. It's a mean over three axes at right angles, and has no lab check."], "members": [{"member": "SrAg5 (P6/mmm)", "r²SCAN": 3.9, "PBEsol": 4.0, "LAK": 4.4, "HSE06": 4.0, "r²SCAN with spin–orbit coupling": 3.7}, {"member": "SrAg2 (Imma)", "r²SCAN": 2.2, "PBEsol": 2.2, "LAK": 2.1, "HSE06": 2.2, "r²SCAN with spin–orbit coupling": 2.1}, {"member": "SrAg (Pnma)", "r²SCAN": 2.9, "PBEsol": 3.0, "LAK": 3.1, "HSE06": 3.0, "r²SCAN with spin–orbit coupling": 4.3}, {"member": "Sr3Ag2 (R-3)", "note": "In HSE06 the program warned of a possible lower state, with a gap or unpaired spins, though true metals can get that warning too. None was searched for.", "r²SCAN": 6.4, "PBEsol": 6.6, "LAK": 6.1, "HSE06": 6.9, "r²SCAN with spin–orbit coupling": 6.2}, {"member": "Sr7Ag3 (P6_3mc)"}]}]}